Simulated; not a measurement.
{"material": "amorphous Ge₃₉As₂₄Se₃₇", "family": "selector and phase-change alloys", "design": {"base": "As", "second": "Ge", "second_percent": 39, "third": "Se", "third_percent": 37, "fourth": null, "fourth_percent": 0}, "nominal_atomic_percent": {"As": 24.0, "Ge": 39.0, "Se": 37.0}, "method": "One cell of this glass, which learned potentials quenched from the melt and DFT then relaxed. One cell's values scatter about the glass's. The melts were cooled under a load, which was chosen to bring six trial glasses near their measured densities. So fast a quench leaves more disorder than a real glass has, and the composition may really crystallise or unmix. VASP then calculated the cells in r²SCAN+rVV10 at one k-point, without spin. A cell counts as relaxed if no force is over 0.15 eV/Å. A learned potential proposes how the ions follow a strain or a field, and directions in which it slides are pinned. That can leave one cell's modulus a fifth too high. The moduli are Voigt's averages, an upper bound. Neighbours are counted within 0.4 Å of the sum of their covalent radii but not across four-membered rings, and their means are over the atoms. The mean bond length averages each kind of bond's median. The formation energy is from the elements' crystals and molecules, whose runs had their own cutoff and k-meshes, with no correction. The electrons' responses are plain r²SCAN's. The spectrum is of independent electrons on a finer mesh, with the empty bands raised by HSE06's shift. Tauc's line is fitted where α is 100,000 to 400,000 per cm. The index is at 1550 nm, from that spectrum alone. The index leaves out the defects' absorption, below the Tauc gap or under 0.25 eV in r²SCAN. A nearly gapless cell's index can be a fifth from the others'.", "check_against_measurements": {"summary": "Against measurements on chalcogenide films and glasses, this method's mean error, and its root-mean-square error in a change, were: density 3% low and 4% (32 cases, and 1 with no value); Young's modulus 14% low and 20% (32 cases); index 7% high and 11% (18 cases); dielectric constant κ 4% high and 24% (8 cases, and 2 with no value); Tauc gap 22% low and 29% (27 cases). Over amorphous materials of all sorts, they were 1% high and 2% for 50 bond lengths, and 1% high and 13% for 53 coordination numbers. Between like materials the Tauc gap did no better than predicting no change. There were too few cases to judge dielectric constant κ. No formation energy or thermal conductivity was compared.", "properties": {"density": {"bar": "met", "least_change_taken_as_resolved": "10%"}, "Young's modulus": {"bar": "missed, with an error in a change of 20%, against a bar of 13% and 44% for predicting no change", "least_change_taken_as_resolved": "22%"}, "refractive index": {"bar": "missed, with an error in a change of 11%, against a bar of 3.5% and 22% for predicting no change", "least_change_taken_as_resolved": "13%"}, "mean bond length": {"bar": "missed, with an error in a change of 2.7% among films, against a bar of 2% and 22% for predicting no change", "least_change_taken_as_resolved": "4%"}, "mean coordination number": {"bar": "missed, with an error in a change of 13% (15% among films), against a bar of 10% and 69% for predicting no change", "least_change_taken_as_resolved": "17%"}}, "failed": {"Tauc gap, between like materials": "an error in a change of 29%, against a bar of 9% and 24% for predicting no change"}}, "atoms_in_the_cell": {"As": 24, "Ge": 39, "Se": 37}, "density_g_per_cm3": 4.874, "youngs_modulus_gpa": 38.765, "mean_coordination": 3.04, "mean_bond_length_angstrom": 2.454, "formation_energy_ev_per_atom": -0.062, "static_dielectric_constant": 21.657, "refractive_index": 4.059, "tauc_gap_ev": 0.48, "bulk_modulus_gpa": 26.563, "shear_modulus_gpa": 15.422, "electronic_dielectric_constant": 14.659, "hse06_gap_between_levels_at_gamma_ev": 0.675, "failures": [], "structure_from_the_learned_potential": {"cubic_cell_side_angstrom": 13.724, "positions_angstrom": {"As": [[8.484, 3.465, 1.082], [1.573, 7.259, 0.408], [8.502, 4.5, 8.465], [11.976, 13.088, 5.055], [0.329, 5.723, 7.677], [6.955, 8.322, 9.079], [9.943, 2.418, 6.388], [3.575, 4.186, 3.851], [5.152, 12.997, 12.998], [4.989, 4.466, 0.579], [12.052, 2.528, 7.592], [7.576, 12.482, 13.008], [8.701, 12.372, 6.636], [10.39, 1.118, 4.287], [7.692, 10.189, 0.117], [7.914, 3.501, 3.511], [0.239, 10.164, 2.361], [0.35, 11.527, 7.449], [9.779, 1.442, 0.512], [5.489, 0.594, 1.312], [2.822, 3.727, 1.498], [8.383, 13.432, 4.447], [0.622, 9.48, 13.676], [2.197, 10.596, 3.781]], "Ge": [[4.104, 1.869, 4.664], [6.838, 8.893, 6.565], [1.624, 10.487, 9.263], [8.665, 0.823, 7.759], [1.023, 9.7, 5.821], [7.951, 11.86, 10.695], [11.128, 11.385, 7.387], [12.759, 4.334, 6.051], [13.383, 1.151, 6.012], [1.75, 7.192, 6.223], [6.659, 1.521, 4.377], [12.144, 9.538, 11.168], [2.693, 10.431, 12.77], [10.298, 10.235, 0.174], [9.23, 1.699, 11.822], [9.557, 6.467, 6.206], [3.105, 1.279, 1.47], [12.138, 6.83, 0.481], [12.604, 12.355, 2.698], [3.992, 5.056, 11.917], [13.061, 0.281, 0.801], [3.101, 8.347, 3.45], [11.998, 2.503, 0.462], [12.473, 2.915, 11.795], [9.281, 7.697, 12.258], [5.833, 4.72, 2.982], [4.969, 9.62, 9.832], [9.401, 13.714, 10.005], [12.793, 7.948, 3.245], [2.173, 6.848, 11.647], [8.47, 12.549, 2.118], [1.415, 3.286, 10.288], [6.434, 2.54, 0.18], [5.053, 7.809, 5.002], [7.092, 5.961, 9.907], [8.68, 9.492, 10.474], [6.532, 11.319, 7.038], [5.916, 11.862, 9.365], [4.495, 0.528, 6.873]], "Se": [[0.307, 2.932, 4.527], [7.442, 5.389, 6.462], [12.207, 4.563, 1.595], [10.604, 9.356, 9.109], [1.475, 13.658, 7.123], [2.125, 11.962, 11.045], [3.414, 9.405, 8.092], [6.6, 1.909, 6.894], [6.616, 6.912, 3.433], [3.997, 6.278, 6.485], [11.512, 13.144, 9.106], [7.564, 6.072, 12.228], [2.564, 0.408, 3.61], [10.516, 11.074, 2.574], [9.756, 7.742, 0.913], [11.074, 5.456, 4.657], [4.955, 12.256, 5.564], [3.805, 7.749, 1.284], [4.217, 11.252, 0.64], [11.892, 12.932, 12.863], [12.485, 9.073, 5.406], [10.4, 5.97, 8.371], [11.478, 7.034, 11.568], [3.262, 2.774, 11.656], [7.039, 10.616, 2.402], [1.886, 3.926, 7.992], [0.053, 4.911, 11.356], [1.607, 0.089, 0.048], [4.468, 13.708, 9.259], [0.026, 1.391, 10.485], [10.363, 3.587, 10.917], [0.351, 8.601, 9.849], [4.153, 8.628, 11.88], [9.053, 8.752, 5.648], [6.876, 2.142, 11.58], [4.96, 5.092, 9.681], [1.274, 6.693, 3.837]]}}, "structure_relaxed_by_dft": {"cubic_cell_side_angstrom": 13.703, "positions_angstrom": {"As": [[8.527, 3.482, 1.148], [1.372, 7.225, 0.171], [8.487, 4.494, 8.54], [11.941, 13.053, 5.07], [0.441, 5.692, 7.598], [7.126, 8.292, 9.117], [9.934, 2.399, 6.46], [3.481, 4.354, 3.494], [5.163, 12.979, 13.037], [5.04, 4.425, 0.406], [12.048, 2.505, 7.64], [7.573, 12.374, 13.048], [8.639, 12.381, 6.701], [10.371, 1.138, 4.351], [7.506, 10.078, 0.25], [7.844, 3.601, 3.525], [0.076, 10.165, 2.284], [0.35, 11.419, 7.464], [9.849, 1.443, 0.634], [5.509, 0.57, 1.406], [2.808, 3.723, 1.2], [8.309, 13.521, 4.54], [0.549, 9.546, 13.557], [2.086, 10.551, 3.594]], "Ge": [[3.934, 2.304, 4.853], [6.776, 8.699, 6.506], [1.745, 10.41, 9.23], [8.573, 0.845, 7.83], [1.045, 9.647, 5.742], [7.988, 11.771, 10.711], [11.036, 11.344, 7.428], [12.731, 4.308, 6.071], [13.367, 1.11, 6.058], [1.73, 7.125, 6.004], [6.513, 1.651, 4.528], [12.151, 9.558, 11.306], [2.743, 10.357, 12.712], [10.12, 10.09, 0.273], [9.277, 1.608, 11.916], [9.585, 6.514, 6.249], [3.129, 1.288, 1.537], [12.05, 6.894, 0.642], [12.507, 12.392, 2.614], [3.994, 5.049, 11.727], [13.128, 0.271, 0.713], [2.94, 8.268, 3.225], [12.065, 2.524, 0.437], [12.533, 2.909, 11.746], [9.29, 7.658, 12.388], [5.792, 4.821, 2.81], [5.072, 9.484, 9.81], [9.414, 13.662, 10.055], [12.524, 8.002, 3.293], [2.155, 6.876, 11.432], [8.289, 12.676, 2.189], [1.487, 3.208, 10.117], [6.492, 2.479, 0.22], [4.979, 8.103, 4.672], [7.112, 5.987, 9.972], [8.736, 9.435, 10.575], [6.474, 11.195, 6.908], [6.008, 11.711, 9.282], [4.308, 0.631, 7.158]], "Se": [[0.293, 2.901, 4.55], [7.481, 5.424, 6.522], [12.326, 4.547, 1.619], [10.638, 9.324, 9.155], [1.443, 13.574, 7.238], [2.313, 11.917, 10.972], [3.446, 9.135, 8.112], [6.544, 2.022, 7.036], [6.549, 7.026, 3.143], [3.983, 6.393, 6.139], [11.522, 13.126, 9.117], [7.603, 5.975, 12.298], [2.606, 0.608, 3.74], [10.365, 11.211, 2.538], [9.627, 7.645, 1.121], [11.06, 5.416, 4.676], [4.873, 12.415, 5.69], [3.609, 7.606, 1.059], [4.287, 11.138, 0.621], [11.981, 12.921, 12.71], [12.426, 9.198, 5.437], [10.439, 5.914, 8.41], [11.531, 7.018, 11.734], [3.319, 2.733, 11.523], [7.013, 10.644, 2.559], [1.993, 3.825, 7.831], [0.084, 4.879, 11.063], [1.716, 13.561, 0.205], [4.777, 13.663, 9.456], [0.113, 1.312, 10.532], [10.38, 3.494, 10.921], [0.403, 8.58, 9.96], [4.197, 8.539, 11.844], [9.086, 8.748, 5.62], [6.927, 2.04, 11.607], [4.982, 5.143, 9.51], [1.019, 6.718, 3.637]]}}, "run_times": ["melt and quench on a learned NEP in LAMMPS, and an anneal on PET-MAD-S 1.6, 6 runs (100 atoms): 1,616 to 1,730 s each on 4 vCPUs (AMD EPYC).", "r²SCAN+rVV10 relaxation in VASP, 6 runs (100 atoms): 776 to 1,259 s each on 16 vCPUs (AMD EPYC, Intel Xeon).", "r²SCAN response to a field in VASP, 4 runs (100 atoms): 1,705 to 5,195 s each on 16 vCPUs (AMD EPYC, Intel Xeon).", "r²SCAN+rVV10 force constants in VASP, 4 runs (100 atoms): 353 to 937 s each on 16 vCPUs (AMD EPYC, Intel Xeon).", "r²SCAN+rVV10 elastic constants in VASP, 5 runs (100 atoms): 860 to 1,208 s each on 16 vCPUs (AMD EPYC, Intel Xeon).", "HSE06 levels in VASP, 4 runs (100 atoms): 171 to 210 s each on 16 vCPUs (AMD EPYC).", "r²SCAN optical spectrum in VASP, 4 runs (100 atoms): 552 to 599 s each on 16 vCPUs (AMD EPYC).", "r²SCAN+rVV10 elastic constants in VASP, with no result: 1,540 s on 16 vCPUs (AMD EPYC)."]}